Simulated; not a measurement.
{"formula": "K2CaPaSe4", "space_group": "P2/m", "property": "Bader charges", "method": {"name": "r²SCAN+rVV10, with Bader's analysis of the density", "program": "our DFT code", "known_error": "In our tests on over 100 crystals, our DFT code's and VASP's mean charges of an element differed by 0.01 e in the median, and by about 0.3 e at most, in perchlorates, where our DFT code's match a calculation with all the electrons."}, "notes": ["Sites are numbered by element in the order of the structure's list, and are given only where an element's atoms differ by 0.05 e or more.", "A Bader charge is not an oxidation state: in a salt it's usually smaller, and in an alloy it also counts how the atoms share the space.", "Our own script averages the atoms' charges, and gives any maximum of the density on a bond between two like atoms of a non-metal or metalloid to those atoms.", "The values leave out spin–orbit coupling.", "The remaining notes are on the crystal's structure and ground state.", "Few compounds of Pa have been made, so a missing competing phase is likelier than usual.", "A partly filled 5f shell has several states in r²SCAN, and a calculation can end in one that is up to 0.1 eV per atom above the lowest, with another gap and another ranking of the magnetic orders.", "r²SCAN puts the filled 5f levels of protactinium too high and the empty ones too low, so the real gap may be much wider than r²SCAN's.", "With spin–orbit coupling a gap in r²SCAN+rVV10 is usually too narrow, so it needn't be nearer the real one than the gap without.", "r²SCAN+rVV10 can choose the wrong magnetic order, or give one to a crystal that really has none."], "caution": "The crystal's structure or ground state is in some doubt; see the notes after the results.", "structure": {"cell": {"a": 7.356, "b": 4.294, "c": 7.917, "beta": 108.06}, "sites": [["K", "1a", 0, 0, 0], ["K", "1e", 0.5, 0.5, 0], ["Ca", "1f", 0, 0.5, 0.5], ["Pa", "1g", 0.5, 0, 0.5], ["Se", "2m", 0.2482, 0, 0.7087], ["Se", "2n", 0.2715, 0.5, 0.2897]], "relaxed_in": "r²SCAN+rVV10", "starting_structure": "a calculated one from the Alexandria database"}, "values": {"mean_charges_e": {"K": 0.8, "Ca": 1.5, "Pa": 2.12, "Se": -1.3}, "charges_of_unlike_sites_e": {"Se1": -1.33, "Se2": -1.28}, "mean_basin_volumes_Å3": {"K": 21.5, "Ca": 14.0, "Pa": 21.7, "Se": 39.7}}, "ground_state": {"method": "r²SCAN+rVV10", "program": "our DFT code", "energy_above_hull_meV_per_atom": 3, "magnetic_order": "antiferromagnetic"}, "notes_on_the_results": {"notes": ["The remaining notes are on the crystal's structure and ground state.", "The ground state's moments on protactinium are the spins alone, without the orbital moments that spin–orbit coupling brings. The real moments on protactinium, and their order, may be quite different, or they may vanish."]}, "run_times": {"this_property": ["Our DFT code, r²SCAN+rVV10 single point with Bader charges (16 atoms, 90 k-points, spin-polarised): 54 s on 16 vCPUs (Intel Xeon)."]}}